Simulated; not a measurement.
{"formula": "Cu2Al2TeSe3", "space_group": "C2", "property": "orbital make-up of the electronic states", "method": {"name": "r²SCAN, with Löwdin's projections of the states", "program": "our DFT code", "known_error": "In our tests on 61 crystals, our DFT code and VASP agreed within 0.05 eV on a centre and 1 point on a share nine times in ten, but another choice of orbitals often changes a share by 10 to 60% of itself, and typically moves a centre by 0.1 eV, or by 0.3 for an early metal's d and 0.7 for a metal's p."}, "notes": ["Our DFT code projects the states on free atoms' orbitals, made orthogonal by Löwdin's method, and our own script averages over energy, so counts and shares are approximate.", "A shell's centre is the mean energy of the middle 80% of its filled states, over all its element's atoms, and its marks are the means around their 10% and 90% points. Its count includes its share of the bonds, so a formally empty shell has one too.", "Energies are from the valence-band top, and states are counted down to −12 eV, or −17 for Al 3p, Te 5s, Te 5p and Se 4p. A shell may have gaps between its marks, so its centre is a mean and needn't be a level. Weight in a distant band can pull a mark far out, and the centre too.", "The shares of the highest filled and the lowest empty state are means over any states that are degenerate with them. Those within 0.3 eV can differ, since a flatter band nearby can outweigh that state.", "These states are calculated without spin–orbit coupling, which would split Se 4p and Te 5p.", "The remaining notes are on the crystal's structure and ground state.", "r²SCAN puts Cu's and Ag's filled d levels too high, so such a compound's gap is typically 0.6 to 1.1 eV too narrow, and can close."], "caution": "Some of these results are doubtful; see the notes after them.", "structure": {"cell": {"a": 12.588, "b": 5.706, "c": 5.711, "beta": 116.32}, "sites": [["Cu", "4c", 0.131, 0, 0.8682], ["Al", "4c", 0.1294, 0.5246, 0.3908], ["Te", "2a", 0, 0.2562, 0], ["Se", "2b", 0, 0.7639, 0.5], ["Se", "4c", 0.2499, 0.2649, 0.746]], "relaxed_in": "r²SCAN", "starting_structure": "a calculated one from the Open Quantum Materials Database"}, "values": {"filled_shells": {"Cu 3d": {"electrons_per_atom": 9.8, "centre_eV": -1.7, "lower_mark_eV": -3.4, "upper_mark_eV": -0.7}, "Al 3p": {"electrons_per_atom": 1.7, "centre_eV": null, "lower_mark_eV": null, "upper_mark_eV": -1.9}, "Te 5s": {"electrons_per_atom": 1.7, "centre_eV": -11.72, "lower_mark_eV": -11.8, "upper_mark_eV": -8.0}, "Te 5p": {"electrons_per_atom": 4.6, "centre_eV": -3.12, "lower_mark_eV": -5.6, "upper_mark_eV": -0.6}, "Se 4p": {"electrons_per_atom": 4.7, "centre_eV": -3.9, "lower_mark_eV": -6.0, "upper_mark_eV": -1.2}}, "shares_within_0.3_eV_of_the_valence_band_top_percent": {"Cu 3d": 46, "Se 4p": 30, "Te 5p": 18, "Al 3p": 2, "the rest": 4}, "shares_within_0.3_eV_of_the_conduction_band_bottom_percent": {"Al 3p": 16, "Se 4p": 9, "Cu 3d": 2, "Te 5s": 2, "Te 5p": 1, "the rest": 70}, "shares_of_the_highest_filled_state_percent": {"Cu 3d": 45, "Se 4p": 39, "Te 5p": 13, "the rest": 3}, "shares_of_the_lowest_empty_state_percent": {"Al 3p": 12, "Se 4p": 4, "Te 5s": 3, "Cu 3d": 1, "the rest": 79}}, "ground_state": {"method": "r²SCAN", "program": "our DFT code", "energy_above_hull_meV_per_atom": 16, "magnetic_order": "none"}, "notes_on_the_results": {"notes": ["Part of Al 3p lies far down, among the s bands, which pull its lower mark down to −13.9 eV, and can pull its centre too, which comes out at −6.31 eV, so neither is given as a value.", "The rest of the states lies in shells that aren't named, such as most elements' outer s, or in no orbital, as between the atoms. At the conduction-band bottom it is so large that the named shells are a poor description. Most metals' empty p shells aren't projected on, so their neighbours' counts and shares take in part of that weight."]}, "run_times": {"this_property": ["Our DFT code, r²SCAN single point with density of states (8 atoms, 5×5×5 k-mesh, 11×11×11 k-mesh for the density of states): 47 s on 16 vCPUs (Intel Xeon)."]}}